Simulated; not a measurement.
{"formula": "VFeNi6", "space_group": "P4/mmm", "property": "relaxed structure and formation energy", "method": {"name": "r²SCAN", "program": "dft", "known_error": "On magnetic metals in our tests, it missed measured formation enthalpies by 0.08 eV per atom and volumes by 2% on average. Its competing phases and elements may have used any of our builds. Put on one zero, their energies agreed within 0.13 meV per atom in nine of ten, but about one magnetic run in fifty ended in another state."}, "notes": ["A learned potential took the relaxation's first steps, and DFT finished it. No distortion of lower symmetry was looked for, except any that an order of spins or orbitals brings, so the crystal may be unstable against one.", "The hull is built from a list of measured and predicted phases of these elements, in the same method. Most of those were relaxed by a learned potential and then loosely by DFT, which in a few left the potential's cell as it was.", "In our tests the cohesive energies of 22 transition metals missed by 0.4 eV per atom on average, and a compound carries its elements' errors in proportion.", "The states at the Fermi level are averaged over about 0.1 eV.", "A label such as Ni1 counts that element's sites, in the structure's order.", "The formation energy is relative to bcc V, ferromagnetic bcc Fe and ferromagnetic fcc Ni.", "Our list of phases has no other structure of this formula, so none was compared.", "r²SCAN puts the magnetic metals Cr, Fe and Co too low in energy beside many of their compounds, so one that has been made can seem unstable, most of all where that element is among its competing phases. In our tests, the formation energies of CoSb, Co₂P, Zr₂Co, HfCo₂, FeGe, FeSi and Cr₃Si lay about 0.1 to 0.2 eV per atom above measured ones, but those of Pt's alloys with Cr or Fe (CrPt₃, FePt, FePt₃ and Fe₃Pt) lay about as far below.", "r²SCAN can give a metal moments that are too large, or that the real one lacks, and can choose the wrong order."], "structure": {"cell": {"a": 3.515, "c": 7.029}, "sites": [["V", "1a", 0, 0, 0], ["Fe", "1b", 0, 0, 0.5], ["Ni", "1c", 0.5, 0.5, 0], ["Ni", "1d", 0.5, 0.5, 0.5], ["Ni", "4i", 0, 0.5, 0.2475]], "relaxed_in": "r²SCAN", "before_relaxation": {"source": "a calculated one from the Alexandria database", "space_group": "P4/mmm", "cell": {"a": 3.55, "c": 7.098}, "sites": [["V", "1a", 0, 0, 0], ["Fe", "1b", 0, 0, 0.5], ["Ni", "1c", 0.5, 0.5, 0], ["Ni", "1d", 0.5, 0.5, 0.5], ["Ni", "4i", 0, 0.5, 0.248]]}}, "values": {"formation_energy_eV_per_atom": -0.148, "energy_above_hull_meV_per_atom": 29, "cohesive_energy_eV_per_atom": 4.8, "band_gap_eV": 0.0, "states_at_fermi_level_per_eV_per_atom": 0.37, "unenhanced_sommerfeld_coefficient_mJ_per_K2_per_mol_of_atoms": 0.88, "density_g_per_cm3": 8.78, "volume_Å3_per_atom": 10.85, "magnetic_order": "antiferromagnetic", "kind_of_order_is_decided_in_this_method": true, "net_moment_μB_per_formula_unit": 0.0, "dimensions_of_bonding": 3, "is_polar": false, "nearest_neighbours_Å": {"Ni–Ni": 2.47, "V–Ni": 2.47, "Fe–Ni": 2.49}, "neighbours": {"V": "12 Ni (8 at 2.47 and 4 at 2.49 Å) [cuboctahedron]", "Fe": "12 Ni (4 at 2.49 and 8 at 2.50 Å) [cuboctahedron]", "Ni1": "8 Ni at 2.47 Å and 4 V at 2.49 Å [cuboctahedron]", "Ni2": "4 Fe at 2.49 Å and 8 Ni at 2.50 Å [cuboctahedron]", "Ni3": "2 V at 2.47 Å, 8 Ni (2 at 2.47, 4 at 2.49 and 2 at 2.50 Å) and 2 Fe at 2.50 Å [cuboctahedron]"}, "shortest_distances_of_other_pairs_Å": {"V–V": 3.51, "V–Fe": 3.51, "Fe–Fe": 3.51}, "lowest_mixture_of_other_formulas": [{"formula": "FeNi3", "space_group": "Pm-3m", "share_of_atoms": 0.5, "formation_energy_eV_per_atom": -0.13, "structure_is_from": "the Materials Project"}, {"formula": "VNi3", "space_group": "I4/mmm", "share_of_atoms": 0.5, "formation_energy_eV_per_atom": -0.223, "structure_is_from": "the Materials Project"}], "energy_above_that_mixture_meV_per_atom": 29}, "notes_on_the_results": {"notes": ["The relaxed crystal is itself among the listed phases, one from Alexandria."]}, "run_times": {"relaxation_and_ground_state": ["The learned potential PET-OMat, first guess at the structure, which DFT may not use (8 atoms): 11 s on 4 vCPUs (AMD EPYC).", "r²SCAN single point, 10 runs: from 8 s (8 atoms, 486 k-points, light settings) to 34 s (16 atoms, 256 k-points, spin-polarised, light settings) on 4 vCPUs (AMD EPYC), summing to 3.5 min.", "r²SCAN single point, 5 runs (spin-polarised): from 13 s (16 atoms, 256 k-points, light settings) to 34 s (32 atoms, 128 k-points, light settings) on 16 vCPUs (AMD EPYC), summing to 1.7 min.", "r²SCAN relaxation, 2 runs (spin-polarised): 12 s (8 atoms, 432 k-points, 6 steps) and 23 s (16 atoms, 256 k-points, 4 steps) on 16 vCPUs (AMD EPYC).", "r²SCAN single point with band energies (16 atoms, 512 k-points, bands at 141 k-points, spin-polarised): 39 s on 16 vCPUs (AMD EPYC).", "Together these used 62 vCPU-minutes."]}}